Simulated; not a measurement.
{"title": "Ligand's removal by a hydrogen atom, on α-cristobalite SiO₂(101) with 4.9 single silanols per nm²: first GaEt₃ binds at O–H and loses Et as C₂H₆; and in this step an H atom takes the grafted group's Et, as C₂H₆", "sort": "ligand's removal by a hydrogen atom", "process": "Steps of this sort occur in a plasma's half-cycle of atomic layer deposition. These molecules and this surface are one of many combinations that were calculated for comparison, and need not be a working process.", "equation": "O–GaEt₂* + H → O–GaEt* + C₂H₆", "notation": "A star marks what is bound to the surface. The atoms before a grafted atom count the surface's hydrogens that its ligands have taken, and it may be bonded to more. Et is ethyl.", "surface": "α-cristobalite SiO₂(101) with 4.9 single silanols per nm², carrying the product of O–H* + GaEt₃ → O–GaEt₂* + C₂H₆. Its Ga atom is bonded to one O and one OH of the face's own", "molecules": ["GaEt₃, triethylgallium (TEGa)", "H, hydrogen atom", "C₂H₆, ethane"], "series": [{"series": "on several surfaces: first GaEt₃ binds at X–H and loses Et as C₂H₆; and in this step an H atom takes the grafted group's Et, as C₂H₆", "what_changes": "the surface", "here": "α-cristobalite SiO₂(101) with 4.9 single silanols per nm²"}, {"series": "on α-cristobalite SiO₂(101) with 4.9 single silanols per nm²: first MEt₃ binds at O–H and loses Et as C₂H₆; and in this step an H atom takes the grafted group's Et, as C₂H₆", "what_changes": "the central atom M", "here": "Ga"}, {"series": "on α-cristobalite SiO₂(101) with 4.9 single silanols per nm²: first GaL₃ binds at O–H and loses L as HL; and in this step an H atom takes the grafted group's L, as HL", "what_changes": "the ligand L", "here": "Et"}], "method": {"slab": "The slab was cut from the bulk crystal, with two sheets of tetrahedra. Its lowest layers are held at the bulk's places, and their cut bonds are capped with H. Its top was annealed with the learned potential PET-MAD-S 1.6, and r²SCAN+rVV10 then chose among several forms. The cell has r²SCAN+rVV10's own lattice constants. For this record DFT relaxed all but the 40 held atoms of the slab's 126 (GaSi₃₂C₄H₂₅O₆₄), in a periodic cell of 12.86 by 12.86 Å at 99° (1.63 nm²) that is 25 Å high. Any DFT that went into making the slab beforehand, as for its lattice constants, was done in our DFT code, another plane-wave PAW code.", "dft": "Plane-wave PAW DFT in VASP 6.6.1, with a cutoff of 500 eV, the Γ point alone, Gaussian smearing of 0.01 eV and a dipole correction. Each gas is one molecule in a box, at the same cutoff. The PAW datasets are VASP's C_GW_new, Ga_d, H_GW, O_GW_new and Si, whose projectors are applied in real space on slabs. Structures were converged on r²SCAN+rVV10's own forces, to 0.03 eV/Å unless a doubt says otherwise, by our optimiser, in which a learned potential only chooses the next point. Each energy is then a single point from a fresh start, with its total moment held at a whole number. Where a closed shell on a slab had orbitals that polarise easily, or a narrow gap, a start with opposed moments was tried too, and a triplet if that won, if the gap was narrow or, in r²SCAN+rVV10, if one atom had filled and empty levels close together. A molecule with a small gap was tried at other total moments. Other methods began from r²SCAN+rVV10's moments, and on a slab kept an open shell's total. The lowest state is given, and that search can miss a lower one. The values in HSE06-D3(BJ), rev-vdW-DF2 and RPBE are such single points on r²SCAN+rVV10's structures, and not those methods' own minima or saddles. RPBE has no dispersion term, so can put a state that dispersion binds, as it does a large adsorbed molecule, far too high. Short launches in RPBE start each run, seed its spins, and print the charges of r²SCAN+rVV10's orbitals, which they then hold still. Their energies and forces, of which VASP can warn, aren't used.", "search": "Paths were searched with the potential PET-MAD (PET-MAD-S 1.6, learned from r²SCAN without spin), with D3(BJ) added. From 2 choices of reacting atoms it relaxed 241 poses with the bonds half made, tried to climb from 27 of them to saddles, and drove the bonds from 20 other starts, and found 20 paths, repeats included. 3 of the lowest paths were then tried in DFT. The record gives one that runs downhill from the gas if there is one, and otherwise the lowest, preferring those without side reactions. Each saddle has a negative curvature in DFT, and was followed down on both sides. A lower path, or another reaction altogether, may exist. Any barrier between the gas and the path's start wasn't searched for in DFT.", "clusters": "A value “on a cluster” is the slab's in HSE06-D3(BJ), plus the named method's less HSE06-D3(BJ)'s on C3H18GaO3Si2, which is cut from each structure around the reacting atoms, with H on its 8 cut bonds. A gas is its own cluster. Those runs are PySCF's, all-electron and scalar-relativistic (X2C), with density fitting and no counterpoise correction. The functionals are in x2c-TZVPPall with added diffuse functions, and the VV10 and rVV10 terms are evaluated on densities that were converged without them. Whatever the cluster leaves out, such as most of a molecule's binding by dispersion, stays the hybrid's. As a test of the cut, the change from r²SCAN+rVV10 to HSE06-D3(BJ) in the reaction energy differs by 0.02 eV between cluster and slab, or 1% of that value. In six other cases, ωB97M-V's values on a cluster lay a mean 0.07 eV (6%) from its values on the whole slab in our DFT code, mostly binding more, and 0.19 eV (25%) for one adsorption.", "zero_point_terms": "They are harmonic, from the vibrations of 15 atoms at and around the reacting bonds, with all the others held. Each is for r²SCAN+rVV10's own states, and needn't suit a method whose value is between others. DFT's are from central differences of 0.03 Å, which soften the turning of an X–H, so that a free H₂'s or HF's reads up to about 200i cm⁻¹. "}, "known_errors": ["This sort of step hasn't been checked against measurements. Where 17 of our saddles' energies from the gas were set against experiments, mostly for small molecules on silicon and metals, r²SCAN+rVV10 was off by 0.38 eV on average (70% of their mean size), and too low in 16. On the same structures the error was 0.30 eV (55%) in rev-vdW-DF2, 0.28 eV (51%) in RPBE. These checks, and any counts of repeated searches, are from calculations in our DFT code, another code. On our DFT code's structures for 81 cases, VASP's barriers and energies differed from that code's by a mean 0.016 eV in r²SCAN+rVV10 (1.4% of their mean size), by 0.009 eV or less in HSE06-D3(BJ) and RPBE (under 1%), and by 0.031 eV in rev-vdW-DF2 (3%). In the 38 quickest of 64 cases that were repeated whole, r²SCAN+rVV10's values differed by a median 0.013 eV (1%). But three of those searches ended with another path or site, and had values up to fourfold, or 1.5 eV, apart.", "In 97 random steps of this kind, searched with one potential, a second search with twice the tries found a path more than 0.1 eV lower, or one with no barrier, in 16, where barriers averaged 0.9 eV. Three slower ones hadn't ended, and neither search can find a mechanism that wasn't among its routes.", "In our DFT code, a finer k-mesh moved barriers and reaction energies by under 0.01 eV on average (under 1%), and by 0.17 eV at most.", "Energies are electronic ones, extrapolated to no smearing, with no zero-point, thermal or entropy terms and no spin–orbit coupling. They hold for this slab and coverage, and the slab's size wasn't varied for this case."], "doubts": ["Some of these results are doubtful; see the notes after them."], "reacting_bonds": {"site_and_mechanism": "at the ligand's C", "bonds_to_form": ["H127–C114"], "bonds_to_break": ["Ga112–C114"]}, "outcome": "One saddle was found on the path.", "values": [{"quantity": "barrier, for a later part of the step", "definition": "The energy of the saddle less that of the adsorbed complex. The path itself starts 0.10 eV above the latter, and no barrier between those two was calculated.", "eV": {"r²SCAN+rVV10": 0.37, "HSE06-D3(BJ)": 0.34, "rev-vdW-DF2": 0.37, "RPBE": 0.24, "ωB97M-V on a cluster": 0.4}, "agreement": "The slab's 3 methods with dispersion span 0.03 eV, or 8% of r²SCAN+rVV10's value.", "zero_point_term_to_add_eV": {"r²SCAN+rVV10": -0.06}}, {"quantity": "saddle's energy from the gas, for a later part of the step", "definition": "The energy of the saddle less that of the reactants apart. It's negative where the saddle lies below the gas's level.", "eV": {"r²SCAN+rVV10": -0.43, "HSE06-D3(BJ)": -0.32, "rev-vdW-DF2": -0.45, "RPBE": -0.51, "ωB97M-V on a cluster": -0.19}, "agreement": "The slab's 3 methods with dispersion agree on the sign, and span 0.13 eV, or 30% of r²SCAN+rVV10's value. RPBE, without dispersion, has the same sign as r²SCAN+rVV10.", "zero_point_term_to_add_eV": {"r²SCAN+rVV10": 0.04}}, {"quantity": "reverse barrier, for a part of the step", "definition": "The energy of the saddle less that of the path's end.", "eV": {"r²SCAN+rVV10": 1.13, "HSE06-D3(BJ)": 1.23, "rev-vdW-DF2": 1.22, "RPBE": 1.32, "ωB97M-V on a cluster": 1.34}, "agreement": "The slab's 3 methods with dispersion span 0.10 eV, or 9% of r²SCAN+rVV10's value.", "zero_point_term_to_add_eV": {"r²SCAN+rVV10": -0.21}}, {"quantity": "adsorption energy, with the surface already a radical", "definition": "The energy of the adsorbed complex less that of the reactants apart. In that state the surface already has unpaired spins, so the gas isn't merely adsorbed. Only places near the reacting sites were searched.", "eV": {"r²SCAN+rVV10": -0.8, "HSE06-D3(BJ)": -0.65, "rev-vdW-DF2": -0.82, "RPBE": -0.75, "ωB97M-V on a cluster": -0.58}, "agreement": "The slab's 3 methods with dispersion agree on the sign, and span 0.17 eV, or 21% of r²SCAN+rVV10's value. RPBE, without dispersion, has the same sign as r²SCAN+rVV10.", "zero_point_term_to_add_eV": {"r²SCAN+rVV10": 0.1}}, {"quantity": "reaction energy", "definition": "The energy of the products apart less that of the reactants apart. It's negative where the step releases energy. The surface after was relaxed from this path's end, and may not be in its lowest form.", "eV": {"r²SCAN+rVV10": -1.3, "HSE06-D3(BJ)": -1.26, "rev-vdW-DF2": -1.42, "RPBE": -1.99, "ωB97M-V on a cluster": -1.25}, "agreement": "The slab's 3 methods with dispersion agree on the sign, and span 0.16 eV, or 12% of r²SCAN+rVV10's value. RPBE, without dispersion, has the same sign as r²SCAN+rVV10.", "zero_point_term_to_add_eV": {"r²SCAN+rVV10": 0.22}}, {"quantity": "reaction energy before anything leaves", "definition": "The energy of the path's end less that of the reactants apart.", "eV": {"r²SCAN+rVV10": -1.57, "HSE06-D3(BJ)": -1.54, "rev-vdW-DF2": -1.67, "RPBE": -1.83, "ωB97M-V on a cluster": -1.53}, "agreement": "The slab's 3 methods with dispersion agree on the sign, and span 0.13 eV, or 8% of r²SCAN+rVV10's value. RPBE, without dispersion, has the same sign as r²SCAN+rVV10.", "zero_point_term_to_add_eV": {"r²SCAN+rVV10": 0.25}}, {"quantity": "desorption energy of what leaves", "definition": "The energy of the products apart less that of the path's end. It includes the surface's relaxation afterwards, and no barrier to it was searched for.", "eV": {"r²SCAN+rVV10": 0.26, "HSE06-D3(BJ)": 0.29, "rev-vdW-DF2": 0.25, "RPBE": -0.16, "ωB97M-V on a cluster": 0.27}, "agreement": "The slab's 3 methods with dispersion agree on the sign, and span 0.04 eV, or 15% of r²SCAN+rVV10's value. RPBE, without dispersion, has the opposite sign to r²SCAN+rVV10.", "zero_point_term_to_add_eV": {"r²SCAN+rVV10": -0.03}}], "notes": ["A separate search over sites and conformers found no product of this equation alone that lies more than 0.05 eV below this path's.", "No rate is given, since the barrier or the vibrations that were calculated don't support one.", "HSE06-D3(BJ)'s exact exchange is on VASP's coarser grid (PRECFOCK = Fast). "], "states": {"about": "All of these are r²SCAN+rVV10's, unless a key names another method. An atom's number is its place in the cell, and a bonded neighbour is any atom within about 1.3 times the sum of the covalent radii, which at a saddle can be a mere contact. Energies count from the surface before the step, with any arriving gas far away. An imaginary wavenumber is from DFT's curvature along a direction that the optimiser's model gave, so its size is roughly a lower limit. Stiff vibrations are the harmonic ones above 1300 cm⁻¹, of the atoms around the reacting bonds alone. An atom's moment is that within its Voronoi cell. A slab's gap and edges are those of the whole thin slab at its k-points, surface states and underside included, so they aren't the material's own. Where a molecule has no bound empty level, its LUMO is a state of its box. The dipole is the whole cell's, and is positive where its positive end is on top. Bader's charges are from VASP's smooth valence density, in basins that critic2 found, and in tests lay up to 0.23 e from those of our DFT code (about 6% of Si's, and 10% of H's). ", "in_order": [{"state": "the surface before the step", "is": "a minimum", "lengths_Å": {"Ga112–C114": 1.96}, "bonded_neighbours_Å": {"Ga112": "O98 1.90, O104 2.25, C114 1.96, C121 1.96", "C114": "H119 1.09, H118 1.10, C113 1.53, Ga112 1.96"}, "bader_charges_e": {"Ga112": 1.44, "C114": -0.32}, "gap_eV": {"r²SCAN+rVV10": 4.67, "HSE06-D3(BJ)": 5.45}, "band_edges_from_the_vacuum_eV": {"r²SCAN+rVV10": {"highest_filled": -6.14, "lowest_empty": -1.47}, "HSE06-D3(BJ)": {"highest_filled": -6.72, "lowest_empty": -1.28}}, "dipole_e_Å": 0.04}, {"state": "the arriving gas", "is": "an atom of H", "bonded_neighbours_Å": {"H127": "none"}, "bader_charges_e": {"H127": 0.0}, "moments_muB": {"molecule": 1.0, "H127": 1.0}}, {"state": "the adsorbed complex", "is": "a minimum off the path, the lowest that was found with the gas whole, which may lie at another site", "energy_eV": -0.8, "lengths_Å": {"H127–Ga112": 1.56, "H127–H109": 2.06}, "bonded_neighbours_Å": {"H109": "O105 0.96", "Ga112": "H127 1.56, O98 1.83, C121 1.97, C114 2.33", "H127": "Ga112 1.56"}, "bader_charges_e": {"H109": 0.68, "Ga112": 1.34, "H127": -0.38}, "moments_muB": {"cell": 1.0, "C114": 0.56}, "gap_eV": {"r²SCAN+rVV10": 1.97, "HSE06-D3(BJ)": 2.72}, "dipole_e_Å": 0.29, "other_bonds_since_the_reactants": "Ga112–H127 formed, and O104–Ga112 parted"}, {"state": "the path's start", "is": "a minimum", "energy_eV": -0.7, "lengths_Å": {"H127–C114": 3.52, "Ga112–C114": 5.04}, "other_bonds_since_the_reactants": "O105–Ga112 and Ga112–H127 formed, and O104–Ga112 parted"}, {"state": "the saddle", "is": "a saddle", "energy_eV": -0.43, "lengths_Å": {"H127–C114": 1.73, "Ga112–C114": 3.26}, "angles_deg": {"Ga112–C114–H127": 15}, "imaginary_wavenumber_per_cm": 754, "bonded_neighbours_Å": {"Ga112": "H127 1.65, O98 1.85, O105 2.27, C121 1.98", "C114": "H118 1.09, H119 1.09, C113 1.49", "H127": "Ga112 1.65"}, "bader_charges_e": {"Ga112": 1.33, "C114": -0.08, "H127": -0.23}, "moments_muB": {"cell": 1.0, "C114": 0.51, "Ga112": 0.12}, "gap_eV": {"r²SCAN+rVV10": 2.0, "HSE06-D3(BJ)": 2.61}, "dipole_e_Å": 0.32, "other_bonds_since_the_reactants": "O105–Ga112 formed, and O104–Ga112 parted"}, {"state": "the path's end", "is": "a minimum", "energy_eV": -1.57, "lengths_Å": {"H127–C114": 1.1, "Ga112–C114": 4.83}, "bonded_neighbours_Å": {"Ga112": "O98 1.86, O105 2.35, C121 2.02", "C114": "H118 1.09, H119 1.10, H127 1.10, C113 1.52", "H127": "C114 1.10"}, "bader_charges_e": {"Ga112": 1.02, "C114": 0.01, "H127": -0.04}, "moments_muB": {"cell": 1.0, "Ga112": 0.55, "C121": 0.2}, "gap_eV": {"r²SCAN+rVV10": 1.75, "HSE06-D3(BJ)": 2.27}, "dipole_e_Å": 0.3, "other_bonds_since_the_reactants": "O105–Ga112 formed, and O104–Ga112 parted"}, {"state": "the surface after the step", "is": "a minimum", "stiff_vibrations_per_cm": [1439, 3035, 3099, 3795], "bonded_neighbours_Å": {"Ga112": "O98 1.85, O105 2.32, C121 2.02"}, "bader_charges_e": {"Ga112": 1.02}, "moments_muB": {"cell": 1.0, "Ga112": 0.5, "C121": 0.19, "H103": 0.12}, "gap_eV": {"r²SCAN+rVV10": 1.73, "HSE06-D3(BJ)": 2.24}, "band_edges_from_the_vacuum_eV": {"r²SCAN+rVV10": {"highest_filled": -4.89, "lowest_empty": -3.16}, "HSE06-D3(BJ)": {"highest_filled": -5.22, "lowest_empty": -2.98}}, "dipole_e_Å": 0.29, "other_bonds_since_the_reactants": "O105–Ga112 formed, and O104–Ga112 parted"}, {"state": "the leaving gas", "is": "a molecule of C₂H₆", "lengths_Å": {"H127–C114": 1.09}, "bonded_neighbours_Å": {"C114": "H119 1.09, H127 1.09, H118 1.09, C113 1.52", "H127": "C114 1.09"}, "bader_charges_e": {"C114": 0.1, "H127": -0.01}, "homo_lumo_gap_eV": {"r²SCAN+rVV10": 8.32, "HSE06-D3(BJ)": 8.75}}]}, "structures": {"about": "Positions in Å of the reacting groups and the atoms that hold them, with the vacuum along +z. The slab is periodic in its plane, so two bonded atoms may be printed a cell apart. The minima and saddles are r²SCAN+rVV10's.", "the path's start": "O98 1.52 11.39 13.80; O105 1.33 14.64 14.19; Ga112 0.99 12.63 15.07; C113 -3.24 11.23 16.03; C114 -4.04 12.25 15.30; H115 -2.81 11.62 16.95; H116 -3.87 10.37 16.30; H117 -2.44 10.82 15.40; H118 -4.34 12.06 14.27; H119 -4.59 13.01 15.84; C121 2.42 12.81 16.42; H127 -0.55 12.71 15.17", "the saddle": "O98 1.44 11.37 13.80; O105 1.28 14.64 14.19; Ga112 0.79 12.59 15.04; C113 -1.73 10.42 16.04; C114 -2.30 11.76 15.68; H115 -1.03 10.48 16.87; H116 -2.52 9.72 16.33; H117 -1.21 9.96 15.19; H118 -2.92 11.81 14.79; H119 -2.59 12.42 16.49; C121 2.10 12.71 16.52; H127 -0.85 12.55 15.15", "the path's end": "O98 1.44 11.37 13.81; O105 1.29 14.65 14.20; Ga112 0.62 12.54 15.00; C113 -4.92 11.21 16.26; C114 -4.18 12.16 15.32; H115 -4.69 11.42 17.31; H116 -6.00 11.30 16.13; H117 -4.65 10.17 16.06; H118 -4.44 11.96 14.28; H119 -4.45 13.20 15.53; C121 1.84 12.62 16.62; H127 -3.10 12.04 15.43"}, "notes_on_the_results": {"doubts": ["At the path's start Ga112–C114 parted already. No saddle was located for that, and one may lie higher.", "In the adsorbed complex the surface's own atoms have moments of 1.0 μB in all, where they had almost none. So an electron has already passed, or a bond has opened, and any value that counts from that state isn't from the unreacted gas."]}, "run_times": ["search for the lowest product with the learned potential PET-MAD and D3(BJ), 2 runs (127 to 134 atoms): 444 to 920 s each on 16 vCPUs (AMD EPYC).", "first guesses at the step's saddles with the learned potential PET-MAD and D3(BJ) (134 atoms): 637 s on 16 vCPUs (AMD EPYC).", "relaxations with a learned potential, and not DFT (126 atoms): 57 s on one shared H100.", "checks of the proposed structures with the learned potential PET-MAD and D3(BJ) (134 atoms): 56 s on 8 vCPUs (AMD EPYC).", "search for the step's paths with the learned potential PET-MAD and D3(BJ) (127 atoms): 5,588 s on 16 vCPUs (AMD EPYC).", "single points of a molecule or a capped cluster in HSE06-D3(BJ), ωB97M-V, r²SCAN+rVV10, in a triple-zeta basis, in PySCF, 7 runs (1 to 27 atoms): 4 to 676 s each on 8 vCPUs (AMD EPYC, Intel Xeon)."]}